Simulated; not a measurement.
{"formula": "Ag3PaCl8", "space_group": "C222", "property": "relaxed structure and formation energy", "method": {"name": "r²SCAN+rVV10", "program": "dft", "known_error": "On compounds of Pa to Cm in our tests, with or without rVV10, it missed over 50 measured formation enthalpies by 0.07 to 0.08 eV per atom and 147 volumes by 2.2% on average. Its competing phases and elements may have used any of our builds. Put on one zero, their energies agreed within 0.13 meV per atom in nine of ten, but about one magnetic run in fifty ended in another state."}, "notes": ["The values with spin–orbit coupling rest on a further run, with no atom moved. All the others leave it out. With Pa to Cm we haven't tested the coupling's effect on the formation energy against measurement, and it can differ much between functionals and between programs.", "The hull is built from a list of measured and predicted phases of these elements, in the same method. Most of those were relaxed by a learned potential and then loosely by DFT, which in a few left the potential's cell as it was.", "In our tests the cohesive energies of 22 transition metals missed by 0.4 eV per atom on average, and a compound carries its elements' errors in proportion.", "In our tests the cohesive energies of Th to Cm missed by up to 1 eV per atom.", "A label such as Ag1 counts that element's sites, in the structure's order.", "The formation energy is relative to fcc Ag, tetragonal Pa and Cl₂ molecules.", "Our list of phases has no other structure of this formula, so none was compared.", "Few compounds of Pa have been made, so a missing competing phase is likelier than usual.", "Protactinium has no stable isotope, so this crystal is radioactive.", "Where empty 5f levels set the gap, that in r²SCAN+rVV10 can be far narrower than a hybrid functional's, and we haven't tested it against measurement.", "With spin–orbit coupling a gap in r²SCAN+rVV10 is usually too narrow, so it needn't be nearer the real one than the gap without."], "caution": "Some of these results are doubtful; see the notes after them.", "values": {"formation_energy_eV_per_atom": -1.373, "energy_above_hull_meV_per_atom": 54, "cohesive_energy_eV_per_atom": 3.61, "band_gap_eV": 1.31, "gap_is_direct": false, "least_direct_gap_eV": 1.33, "density_g_per_cm3": 4.37, "volume_Å3_per_atom": 26.56, "magnetic_order": "none", "formation_energy_with_spin_orbit_eV_per_atom": -1.378, "band_gap_with_spin_orbit_eV": 1.13, "least_direct_gap_with_spin_orbit_eV": 1.13, "dimensions_of_bonding": 3, "is_polar": false, "nearest_neighbours_Å": {"Ag–Cl": 2.44, "Pa–Cl": 2.49}, "neighbours": {"Ag1": "6 Cl (2 at 2.56 and 4 at 2.90 Å, the nearest two 180° apart) and 4 Ag at 3.20 Å [AgCl₆ octahedron, uneven bonds, angles 82 to 98°]", "Ag2": "6 Cl (2 at 2.44, 2 at 2.87 and 2 at 3.31 Å, the nearest two 164° apart) and 2 Ag at 3.20 Å [AgCl₆ octahedron, uneven bonds, angles 80 to 100°]", "Pa": "6 Cl (2 at 2.49 and 4 at 2.60 Å) [PaCl₆ octahedron, angles 86 to 94°]", "Cl1": "3 Ag (2 at 2.44 and 1 at 2.56 Å)", "Cl2": "1 Pa at 2.49 Å", "Cl3": "1 Pa at 2.60 Å and 3 Ag (1 at 2.87, 1 at 2.90 and 1 at 3.31 Å)"}, "shortest_distances_of_other_pairs_Å": {"Ag–Pa": 3.96}, "lowest_mixture_of_other_formulas": [{"formula": "AgPaCl6", "space_group": "C2/m", "share_of_atoms": 0.667, "formation_energy_eV_per_atom": -1.804, "structure_is_from": "OQMD"}, {"formula": "AgCl", "space_group": "Fm-3m", "share_of_atoms": 0.333, "formation_energy_eV_per_atom": -0.673, "structure_is_from": "the Materials Project"}], "energy_above_that_mixture_meV_per_atom": 54}, "structure": {"cell": {"a": 9.519, "b": 8.45, "c": 7.925}, "sites": [["Ag", "2a", 0, 0, 0], ["Ag", "4k", 0.25, 0.25, 0.9576], ["Pa", "2d", 0, 0, 0.5], ["Cl", "4g", 0, 0.3026, 0], ["Cl", "4h", 0, 0.2948, 0.5], ["Cl", "8l", 0.2002, -0.0033, 0.7235]], "relaxed_in": "r²SCAN+rVV10", "before_relaxation": {"source": "a calculated one from the Alexandria database", "space_group": "C222", "cell": {"a": 8.916, "b": 9.01, "c": 9.313}, "sites": [["Ag", "2a", 0, 0, 0], ["Ag", "4k", 0.25, 0.25, 0.8579], ["Pa", "2d", 0, 0, 0.5], ["Cl", "4g", 0, 0.268, 0], ["Cl", "4h", 0, 0.2782, 0.5], ["Cl", "8l", 0.2049, 0.0053, 0.6988]]}}, "notes_on_the_results": {"notes": ["DFT reaches this structure both by itself and after a learned potential has taken the relaxation's first steps. No distortion of lower symmetry was looked for, except any that an order of spins or orbitals brings, so the crystal may be unstable against one.", "The crystal's relaxation moved far from the starting structure.", "Through its 6 Cl, Ag1 shares faces with 4 Ag, and edges with 2 Pa. Through its 6 Cl, Ag2 shares faces with 2 Ag, edges with 2 Ag, and corners with 2 Ag (Ag–Cl–Ag 159°) and 4 Pa. Through its 6 Cl, Pa shares edges with 2 Ag, and corners with 8 Ag.", "No moments survive from a start with parallel spins.", "The band gap is indirect, from Γ to the zone-boundary point k = (1, 0, 0). The least direct gap lies at Γ. Here k is in the reciprocal axes of the conventional cell."]}, "run_times": {"relaxation_and_ground_state": ["The learned potential PET-MAD, first guess at the structure, which DFT may not use (12 atoms): 13 s on 4 vCPUs (Intel Xeon).", "r²SCAN+rVV10 single point, 4 runs (12 atoms): from 15 s (3×3×3 k-mesh) to 26 s (128 k-points) on 4 vCPUs (Intel Xeon), summing to 78 s.", "r²SCAN+rVV10 relaxation, 4 runs (12 atoms): from 21 s (3×3×3 k-mesh, 2 steps) to 60 s (32 k-points, 12 steps) on 4 vCPUs (Intel Xeon), summing to 2.6 min.", "r²SCAN+rVV10 single point with band energies (12 atoms, 32 k-points, bands at 57 k-points): 13 s on 16 vCPUs (Intel Xeon).", "r²SCAN+rVV10 single point with band energies, 2 runs (12 atoms, 32 k-points): 34 s (bands at 26 k-points) and 35 s (bands at 33 k-points) on 4 vCPUs (Intel Xeon).", "r²SCAN+rVV10+SOC single point with band energies, 2 runs (12 atoms, 3×3×3 k-mesh): 14 s (bands at 11 k-points) and 17 s (with a search for the band edges over many further k-points) on 16 vCPUs (Intel Xeon).", "Together these used 33 vCPU-minutes."]}}